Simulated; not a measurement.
{"formula": "ScAlGe", "space_group": "Cmcm", "property": "orbital make-up of the electronic states", "method": {"name": "r²SCAN, with Löwdin's projections of the states", "program": "our DFT code", "known_error": "In our tests on 61 crystals, our DFT code and VASP agreed within 0.05 eV on a centre and 1 point on a share nine times in ten, but another choice of orbitals often changes a share by 10 to 60% of itself, and typically moves a centre by 0.1 eV, or by 0.3 for an early metal's d and 0.7 for a metal's p."}, "notes": ["Our DFT code projects the states on free atoms' orbitals, made orthogonal by Löwdin's method, and our own script averages over energy, so counts and shares are approximate.", "A shell's centre is the mean energy of the middle 80% of its filled states, over all its element's atoms, and its marks are the means around their 10% and 90% points. Its count includes its share of the bonds, so a formally empty shell has one too.", "Energies are from the Fermi level, and states are counted down to −17 eV. A shell may have gaps between its marks, so its centre is a mean and needn't be a level. Weight in a distant band can pull a mark far out, and the centre too.", "Densities of states are of both spins, and are converged to about 5%, except beside narrow peaks and in dips. Those at the Fermi level are averaged over about 0.1 eV, so beside a steep edge they take in its tail.", "The rest of the states lies in shells that aren't named, such as most elements' outer s, or in no orbital, as between the atoms. Most metals' empty p shells aren't projected on, so their neighbours' counts and shares take in part of that weight.", "The d shell of Sc is wide enough to take in part of the neighbours' states, so its weight in the filled states and at the Fermi level can be too high."], "structure": {"cell": {"a": 3.92, "b": 9.923, "c": 5.513}, "sites": [["Sc", "4c", 0, 0.3127, 0.25], ["Al", "4a", 0, 0, 0], ["Ge", "4c", 0, 0.6154, 0.25]], "relaxed_in": "r²SCAN", "starting_structure": "a calculated one from the Materials Project"}, "values": {"filled_shells": {"Sc 3d": {"electrons_per_atom": 1.9, "centre_eV": -2.04, "lower_mark_eV": -6.2, "upper_mark_eV": -0.4}, "Al 3p": {"electrons_per_atom": 2.1, "centre_eV": -4.4, "lower_mark_eV": -10.1, "upper_mark_eV": -1.3}, "Ge 4s": {"electrons_per_atom": 1.3, "centre_eV": -8.94, "lower_mark_eV": -11.1, "upper_mark_eV": -4.1}, "Ge 4p": {"electrons_per_atom": 3.2, "centre_eV": -3.24, "lower_mark_eV": -6.4, "upper_mark_eV": -0.9}}, "states_at_the_fermi_level_per_eV_per_atom": 0.31, "mean_states_per_eV_per_atom_in_ranges_from_the_fermi_level": {"−1.5 to 0 eV": 0.44, "−0.3 to 0 eV": 0.32, "0 to 0.3 eV": 0.26, "0 to 1.5 eV": 0.46}, "shares_at_the_fermi_level_percent": {"Sc 3d": 53, "Ge 4p": 23, "Al 3p": 9, "Ge 4s": 2, "the rest": 13}, "states_at_the_fermi_level_per_eV_per_atom_of_its_element": {"Sc 3d": 0.5, "Al 3p": 0.086, "Ge 4s": 0.015, "Ge 4p": 0.21}}, "ground_state": {"method": "r²SCAN", "program": "our DFT code", "energy_above_hull_meV_per_atom": 0, "magnetic_order": "none"}, "notes_on_the_results": {"notes": ["Within 1.5 eV of the Fermi level the density of states, per eV and atom and averaged over about 0.1 eV, is highest (0.68) at the upper end of that range. Within 1.5 eV of the Fermi level it is lowest (0.24) at +0.30 eV."]}, "run_times": {"this_property": ["Our DFT code, r²SCAN single point with density of states (6 atoms, 700 k-points, 3,888-point k-mesh for the density of states): 22 s on 16 vCPUs (AMD EPYC)."]}}